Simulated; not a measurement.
{"formula": "InGa2UBr8", "space_group": "P2/m", "property": "refractive index and optical absorption", "method": {"name": "r²SCAN+rVV10 by independent particles, moved to HSE06's gap, without excitons, local fields, phonons or spin–orbit coupling", "program": "dft"}, "notes": ["Coordinates of k are in the reciprocal axes of the conventional cell.", "The remaining notes are on the crystal's structure and ground state.", "A partly filled 5f shell has several states in r²SCAN, and a calculation can end in one that is up to 0.1 eV per atom above the lowest, with another gap and another ranking of the magnetic orders. In our tests, r²SCAN's volumes for metals with moments on uranium ran from 4% too small to 7% too large.", "r²SCAN puts the filled 5f levels of uranium too high and the empty ones too low, so the real gap may be much wider than r²SCAN's, as it was by 1.5 to 2 eV in our tests of three dioxides.", "r²SCAN+rVV10 can choose the wrong magnetic order, or give one to a crystal that really has none."], "caution": "Some of these results are doubtful; see the notes after them.", "values": {"refractive_index_at_589_nm": null, "onset_of_direct_absorption_at_1_per_μm_eV": null}, "structure": {"cell": {"a": 6.668, "b": 8.41, "c": 7.114, "beta": 91.85}, "sites": [["In", "1a", 0, 0, 0], ["Ga", "2l", 0.5, 0.2403, 0.5], ["U", "1b", 0, 0.5, 0], ["Br", "2m", 0.2101, 0, 0.3108], ["Br", "2n", 0.2472, 0.5, 0.3406], ["Br", "4o", 0.2436, 0.2393, 0.8589]], "relaxed_in": "r²SCAN+rVV10", "starting_structure": "a calculated one from the Alexandria database"}, "ground_state": {"method": "r²SCAN+rVV10", "program": "dft", "energy_above_hull_meV_per_atom": 126, "magnetic_order": "ferromagnetic", "kind_of_order_is_decided_in_this_method": false}, "notes_on_the_results": {"notes": ["The unshifted direct gap is under 0.15 eV. The dipoles grow as one over that gap, and a shift doesn't shrink them, so the absorption near the edge can be far too high. So none of the figures in these notes is given as a value.", "Optical spectrum by independent particles, in the DFT code with r²SCAN+rVV10, without excitons, local fields, phonons or spin–orbit coupling. Every transition is moved up by 1.02 eV, which makes the least direct gap 1.15 eV, as in HSE06. The band gap in HSE06 is 1.04 eV, and without phonons nothing is absorbed between the two.", "The transition across r²SCAN+rVV10's least direct gap, at the zone-boundary point k = (0.5, 0, −0.5), is weak: its Kane energy 2|p|²/m is 0.11 eV, as a mean over polarisations. That is summed over the 2 transitions within about 0.03 eV of the lowest. No transition at that point up to 3.0 eV higher has a mean Kane energy of 1 eV.", "Averaged over polarisations, absorption reaches 1 per μm (10⁴ cm⁻¹) at 1.15 eV, which is 0.11 eV above the band gap of 1.04 eV, and 10 per μm at 1.44 eV. At 589 nm (2.10 eV) it is 0.22 per μm.", "Some polarisation reaches 1 per μm at 1.15 eV, and at 1.41 eV all of them do, a spread of 0.25 eV. The first polarisation lies along b and the last at 39° from c, 90° apart.", "Up to 8 eV, the mean ε₂, smoothed by 0.1 eV, has peaks of 2.4 at 1.4 eV, 3.4 at 3.3 eV and 6.8 at 6.9 eV.", "With the ions held, the mean permittivity is 4.83 in the static limit, for a long-wave index of 2.20 and a birefringence of 0.282. At 589 nm the mean refractive index is 2.07 (1.92 along b, 2.05 at 41° from a and 2.21 at 43° from c), with a birefringence of 0.289. That photon's energy lies above the direct gap, so the index there is the real part of a complex one, and can change fast with the wavelength. The mean index rises by 0.2810 from 656 to 486 nm, for an Abbe number of 3.8, which doesn't count, since the crystal absorbs at or near those wavelengths.", "Sunlight (AM1.5G) offers 46.0 mA/cm² above the band gap of 1.04 eV, of which a film 500 nm thick on a mirror, with no reflection at its front, absorbs 29.5 by direct transitions. With only the radiative loss of a perfect absorber with that gap, the film's efficiency would be 20.1%.", "The shift exceeds the gap that it corrects, so the strength of the absorption near the edge is uncertain. In a magnet one shift for all transitions is crude, and those within an ion's own shell, which colour many such crystals, are missing. With uranium, spin–orbit coupling could lower the edge by anything from almost nothing to about 1.2 eV, and no value from this spectrum is corrected for that. If p, d or f levels of uranium form a band edge, spin–orbit coupling mixes them, which can brighten a weak or forbidden transition, though not one that parity forbids, and can shrink the spread between polarisations. r²SCAN+rVV10 misplaces the f levels of uranium, so the transitions from or to them are unreliable.", "The remaining notes are on the crystal's structure and ground state.", "The crystal's relaxation moved far from the starting structure.", "The crystal's strongest bonds, judged by their lengths, formed layers before its relaxation, and now form a three-dimensional network.", "The ground state's moments on uranium are the spins alone, without the orbital moments that spin–orbit coupling brings. The real moments on uranium, and their order, may be quite different, and in many such metals they vanish.", "The magnetic order is undecided, since the lowest states are too close to rank with confidence."], "on_the_method": {"known_error": "Our tests don't cover a spectrum that fails its checks."}}, "run_times": {"this_property": ["HSE06 single point with band energies, 2 runs (12 atoms, 3×3×3 k-mesh, bands at 8 k-points, spin-polarised): 3.4 to 8.3 min each on 16 vCPUs.", "PBEsol+U single point, 2 runs (12 atoms, 8 k-points, spin-polarised): 6 to 25 s each on 4 vCPUs (AMD EPYC).", "PBEsol+U search for the lowest filling of the orbitals (12 atoms, 8 k-points, spin-polarised, light settings): 46 s on 4 vCPUs (AMD EPYC).", "r²SCAN+rVV10 single point with independent-particle optics, 2 runs (12 atoms, 256 k-points, spin-polarised): 2.5 min (1 k-point for the optics, 29 empty bands) and 12 min (81 empty bands, k·p interpolation between the k-points) on 16 vCPUs.", "Together these used 7.1 vCPU-hours."]}}